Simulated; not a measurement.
{"formula": "Ag3PSe4", "space_group": "Pmn2_1", "property": "core-level shift in X-ray photoemission", "of": {"line": "Se 3d", "reference": "2H-NbSe₂, in space group 194"}, "method": {"name": "r²SCAN without spin–orbit coupling, with a core electron taken out of one atom in a supercell of 32 atoms, and the valence electrons relaxed (ΔSCF). Our own script subtracts the reference crystal's result", "program": "VASP 6.6.1, with our DFT code and pydefect 0.10.1 for a charged supercell's images", "known_error": "In our tests on 31 lines of mostly covalent crystals with a gap and no oxygen or halogen, it missed the measured shifts by 0.3 eV on average, usually too high, and by about 0.9 in diamond, AlN and ZnS, while in ionic oxides most shifts were about 1 eV too high."}, "notes": ["The hole leaves the supercell charged. The screening part includes a correction of +0.28 eV for its periodic images, with the electrons' permittivity of 8.0 to 8.3 that our DFT code gives in r²SCAN.", "Counted from the valence band's top, as the known error's measurements of such crystals are too, a shift tells as much of that top as of the atom's charge. Counted from the Fermi level, as most spectra are, the line would lie higher by up to that top's real distance from the conduction band. The top is r²SCAN's, whose error differs between kinds of state, so a small shift between two crystals with unlike tops may be the functional's.", "The sites of Se are numbered as the structure lists them, and a value without a site is the mean over its atoms.", "A positive shift is a higher binding energy than the reference's. The initial-state part is from the level's depth in the ground state, and the screening part is positive where the hole is screened less well than in the reference. Satellites, vibrations and surfaces are left out.", "The level's depth is from the crystal's own cell, and the screening part from two runs of the supercell with the same settings, with the hole and without. There the hole's atom is a species of its own, and the others may have softer PAW files.", "The reference was calculated at its measured structure.", "The remaining notes are on the crystal's structure and ground state.", "r²SCAN puts Cu's and Ag's filled d levels too high, so such a compound's gap is typically 0.6 to 1.1 eV too narrow, and can close."], "caution": "The crystal's structure or ground state is in some doubt; see the notes after the results.", "structure": {"cell": {"a": 7.959, "b": 7.343, "c": 6.674}, "sites": [["Ag", "2a", 0, 0.1622, 0], ["Ag", "4b", 0.2045, 0.2793, 0.3778], ["P", "2a", 0, 0.7984, 0.4077], ["Se", "2a", 0, 0.0645, 0.5694], ["Se", "2a", 0, 0.8105, 0.0744], ["Se", "4b", 0.2252, 0.6372, 0.5032]], "relaxed_in": "r²SCAN", "starting_structure": "a calculated one from the Materials Project"}, "values": {"binding_energy_from_the_valence_band_top_eV": 54.03, "binding_energy_shift_eV": 0.93, "initial_state_part_eV": 0.43, "screening_part_eV": 0.5, "binding_energy_from_the_valence_band_top_by_site_eV": {"Se1": 54.08, "Se2": 53.94, "Se3": 54.05}, "binding_energy_shift_by_site_eV": {"Se1": 0.98, "Se2": 0.84, "Se3": 0.95}, "initial_state_part_by_site_eV": {"Se1": 0.47, "Se2": 0.32, "Se3": 0.46}, "screening_part_by_site_eV": {"Se1": 0.51, "Se2": 0.53, "Se3": 0.49}, "counted_from": "the valence band's top", "reference_counted_from": "the Fermi level"}, "ground_state": {"method": "r²SCAN", "program": "our DFT code", "energy_above_hull_meV_per_atom": 2, "magnetic_order": "none"}, "notes_on_the_results": {"notes": ["The remaining notes are on the crystal's structure and ground state.", "The crystal's relaxation moved far from the starting structure."]}, "run_times": {"this_property": ["Our DFT code, r²SCAN DFPT permittivity and Born charges with their ground state (16 atoms, 96 k-points, further k-points of its own for the field's response): 77 s on 16 vCPUs (AMD EPYC).", "pydefect, image-charge correction: 1 s on 4 vCPUs (Intel Xeon).", "Its runs, timed or not, include those on its reference."]}}